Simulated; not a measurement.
{"formula": "CuMn3I8", "space_group": "C2/m", "property": "Bader charges", "method": {"name": "r²SCAN+U+rVV10 (U = 1.7 eV on Mn), with Bader's analysis of the density", "program": "our DFT code", "known_error": "In our tests on over 100 crystals, our DFT code's and VASP's mean charges of an element differed by 0.01 e in the median, and by about 0.3 e at most, in perchlorates, where our DFT code's match a calculation with all the electrons."}, "notes": ["Sites are numbered by element in the order of the structure's list, and are given only where an element's atoms differ by 0.05 e or more.", "A Bader charge is not an oxidation state: in a salt it's usually smaller, and in an alloy it also counts how the atoms share the space.", "Our own script averages the atoms' charges, and gives any maximum of the density on a bond between two like atoms of a non-metal or metalloid to those atoms.", "Electrons between the atoms, as in an electride, count as an atom's unless the density has a maximum there.", "The values leave out spin–orbit coupling.", "The remaining notes are on the crystal's structure and ground state.", "r²SCAN binds monovalent Cu in halides too weakly against divalent Cu and the metal, by 0.3 to 0.5 eV for each Cu atom in our tests against measurement. So it makes the real CuCl, CuBr and CuI unstable, and halides with less Cu too stable.", "r²SCAN+U+rVV10 can choose the wrong magnetic order, or give one to a crystal that really has none."], "caution": "The crystal's structure or ground state is in some doubt; see the notes after the results.", "values": {"mean_charges_e": {"Cu": 0.61, "Mn": 1.21, "I": -0.53}, "charges_of_unlike_sites_e": {"I1": -0.47, "I2": -0.6, "I3": -0.53}, "mean_basin_volumes_Å3": {"Cu": 13.6, "Mn": 13.4, "I": 42.6}}, "structure": {"cell": {"a": 14.089, "b": 8.248, "c": 8.341, "beta": 125.48}, "sites": [["Cu", "2a", 0, 0, 0], ["Mn", "2b", 0, 0.5, 0], ["Mn", "4e", 0.25, 0.25, 0], ["I", "4i", 0.2341, 0, 0.2329], ["I", "4i", 0.2476, 0, 0.7522], ["I", "8j", 0.0002, 0.2509, 0.7555]], "relaxed_in": "r²SCAN+U+rVV10 (U = 1.7 eV on Mn)", "starting_structure": "a calculated one from the Alexandria database"}, "ground_state": {"method": "r²SCAN+U+rVV10", "program": "our DFT code", "energy_above_hull_meV_per_atom": 31, "magnetic_order": "ferrimagnetic", "kind_of_order_is_decided_in_this_method": false}, "notes_on_the_results": {"notes": ["The remaining notes are on the crystal's structure and ground state.", "The magnetic order is undecided, since the lowest states are too close to rank with confidence.", "The ground state's Fermi level lies about 0.4 eV below a gap of about 2.1 eV, with 1 hole between them for every 12 atoms.", "The crystal comes out as a metal with its U, which suits insulators: a U favours moments, and an order of charges or orbitals that would open a gap can be missed."]}, "run_times": {"this_property": ["Our DFT code, r²SCAN+U+rVV10 single point with Bader charges (12 atoms, 6×6×6 k-mesh, spin-polarised): 2.6 min on 16 vCPUs (Intel Xeon)."]}}